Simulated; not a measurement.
{"material": "amorphous Si₀.₆Hf₀.₄O₁.₇₁N₀.₁₉ on Si₃Ge", "family": "amorphous insulators on silicon, germanium and other cubic channels", "design": {"channel": "Si3Ge", "host": "Si", "guest": "Hf", "share": 0.4, "nitrogen": 0.1}, "what": "one cell of amorphous Si₀.₆Hf₀.₄O₁.₇₁N₀.₁₉", "formula": "Hf15N8O64Si23", "method": "Quenched from the melt with the learned potential PET-MAD, which also gave the vibrations, and relaxed with its cell in r²SCAN (our DFT code). The gap with vibrations is from one snapshot, so its difference from the gap at rest is noisy. A gap is at Γ. It passes over one filled level for every 20 anions, and up to as many empty ones that are spread over fewer than ten atoms. The optical permittivity is from r²SCAN in VASP.", "check_against_measurements": {"summary": "This method failed its check, against internal photoemission from one group on 12 channels and photoemission from seven groups on silicon. Between channels, a change in the insulator's conduction edge over the channel's valence edge was 0.68 eV off (root mean square), where 0.5 was allowed and predicting no change gives 0.70. A change of insulator was 0.69 eV off for electrons, against 0.64, and 0.87 for holes, against 0.92. Without silica, both were about twice as far off as predicting no change. Against internal photoemission, the conduction edges of insulators other than silica lay 0.5 eV too low on silicon, on average, and 0.5 eV too high on germanium. Barriers for holes were 0.7 eV too high on average, and Al₂O₃'s and HfO₂'s on silicon 0.9 to 2.3 eV too high. Nine of the alloy channels weren't compared, SiGe among them. The channel's gap, which the barrier for electrons subtracts, is unchecked, as are the density, the permittivity and the bonds.", "properties": {}}, "caveats": ["By our own rule, a cell is partly crystallised if its cations' strongest Bragg peak is over half a perfect crystal's. Glassy ones have 0.15 to 0.4 of it, and some lie between.", "The hybrid's gaps of these glasses can miss those of real films by about 2 eV either way. Silica's is 9.9 eV against a measured 8.9 (Afanas'ev and Stesmans, 2000)."], "quench_ps": 13.8, "partly_crystallised": false, "density_g_cm3": 4.552, "optical_permittivity_zz": 2.877, "gap_ev": {"r2scan": 4.582, "hse06": 5.63, "dielectric_dependent_pbe0": 7.305, "dielectric_dependent_pbe0_with_vibrations": 7.36}, "cations": {"Hf": {"anions_around": 5.667, "median_bond_angstrom": 2.073}, "Si": {"anions_around": 4.0, "median_bond_angstrom": 1.638}}, "largest_force_left_ev_angstrom": 0.024, "structure_from_learned_potential": {"lattice_angstrom": [[11.766, 0.0, 0.0], [0.0, 11.766, 0.0], [0.0, 0.0, 11.766]], "sites_fractional": [["Hf", 0.6264, 0.3787, 0.8933], ["O", 0.6442, 0.2604, 0.0395], ["O", 0.6992, 0.2445, 0.267], ["Si", 0.1788, 0.5346, 0.1437], ["O", 0.6387, 0.0102, 0.9901], ["Si", 0.0376, 0.8243, 0.4108], ["O", 0.7105, 0.0951, 0.7448], ["O", 0.2162, 0.5923, 0.8462], ["O", 0.0037, 0.9572, 0.4269], ["O", 0.024, 0.8426, 0.9489], ["O", 0.4109, 0.6474, 0.0687], ["O", 0.7066, 0.8584, 0.396], ["O", 0.8161, 0.904, 0.776], ["Si", 0.2331, 0.9, 0.6356], ["O", 0.3523, 0.0354, 0.2989], ["Si", 0.3932, 0.8393, 0.8519], ["O", 0.042, 0.1431, 0.1012], ["Si", 0.4914, 0.4576, 0.5485], ["O", 0.184, 0.2534, 0.9365], ["O", 0.68, 0.2127, 0.4994], ["Si", 0.6069, 0.9148, 0.3203], ["O", 0.8531, 0.5339, 0.0731], ["O", 0.9557, 0.7729, 0.3123], ["Si", 0.7576, 0.495, 0.4845], ["O", 0.3007, 0.3987, 0.7865], ["Si", 0.4838, 0.5299, 0.0636], ["N", 0.6313, 0.4879, 0.5559], ["Hf", 0.519, 0.1287, 0.9941], ["O", 0.4933, 0.8377, 0.3286], ["Si", 0.4064, 0.0239, 0.7577], ["O", 0.455, 0.7207, 0.8227], ["N", 0.3026, 0.9437, 0.511], ["O", 0.465, 0.4772, 0.9335], ["Si", 0.3034, 0.7377, 0.0755], ["Si", 0.1758, 0.2634, 0.4832], ["O", 0.0319, 0.498, 0.4258], ["Hf", 1.0, 0.4487, 0.5942], ["Hf", 0.9907, 0.0245, 0.9955], ["O", 0.276, 0.2034, 0.569], ["O", 0.4498, 0.4465, 0.1637], ["O", 0.1528, 0.1309, 0.4301], ["O", 0.2538, 0.283, 0.1958], ["Hf", 0.3709, 0.3706, 0.2962], ["N", 0.1553, 0.7948, 0.6924], ["O", 0.0756, 0.4495, 0.2063], ["Si", 0.8349, 0.04, 0.7576], ["Hf", 0.9777, 0.1015, 0.4998], ["O", 0.8406, 0.9143, 0.0309], ["O", 0.4414, 0.4618, 0.424], ["O", 0.423, 0.5341, 0.6432], ["Hf", 0.6216, 0.1988, 0.6533], ["Hf", 0.3902, 0.5649, 0.8015], ["O", 0.4663, 0.9667, 0.8717], ["Hf", 0.122, 0.2912, 0.1042], ["O", 0.7914, 0.1024, 0.1213], ["N", 0.291, 0.8075, 0.9481], ["Hf", 0.1507, 0.4235, 0.8707], ["O", 0.8721, 0.1759, 0.3976], ["N", 0.5135, 0.2471, 0.8423], ["O", 0.5097, 0.1239, 0.1588], ["O", 0.3077, 0.8189, 0.1808], ["Si", 0.7425, 0.2317, 0.1372], ["Si", 0.8782, 0.4088, 0.0196], ["O", 0.7936, 0.3896, 0.9163], ["O", 0.1816, 0.6608, 0.086], ["O", 0.1695, 0.8051, 0.3833], ["O", 0.974, 0.7119, 0.773], ["O", 0.8515, 0.3146, 0.1182], ["Si", 0.2408, 0.1254, 0.925], ["Hf", 0.1459, 0.7549, 0.8634], ["N", 0.8332, 0.4899, 0.6138], ["O", 0.1538, 0.0223, 0.6303], ["O", 0.732, 0.6889, 0.1746], ["O", 0.6248, 0.5354, 0.0509], ["O", 0.6379, 0.5213, 0.7892], ["Si", 0.0431, 0.7148, 0.6468], ["O", 0.4723, 0.0991, 0.6655], ["Hf", 0.7944, 0.7393, 0.3193], ["Hf", 0.3841, 0.267, 0.7293], ["O", 0.7564, 0.6912, 0.9496], ["Hf", 0.8676, 0.7968, 0.8873], ["N", 0.2172, 0.3677, 0.4026], ["Si", 0.2376, 0.0688, 0.5262], ["O", 0.0843, 0.5873, 0.6278], ["O", 0.2151, 0.4506, 0.0428], ["O", 0.6727, 0.9184, 0.1939], ["O", 0.0121, 0.396, 0.9881], ["Si", 0.7409, 0.6144, 0.0623], ["O", 0.3471, 0.1136, 0.0063], ["O", 0.0518, 0.278, 0.5431], ["Si", 0.132, 0.4657, 0.3427], ["O", 0.9021, 0.0684, 0.6413], ["O", 0.1453, 0.0297, 0.9241], ["O", 0.0504, 0.3957, 0.7473], ["N", 0.3419, 0.9013, 0.7294], ["Si", 0.7576, 0.252, 0.3923], ["O", 0.3049, 0.12, 0.7949], ["O", 0.7898, 0.3857, 0.4073], ["Hf", 0.3274, 0.8765, 0.3388], ["O", 0.9068, 0.0859, 0.8677], ["O", 0.4842, 0.3252, 0.6061], ["Si", 0.73, 0.9819, 0.0859], ["O", 0.7761, 0.6065, 0.4112], ["O", 0.4471, 0.2328, 0.3459], ["O", 0.2367, 0.5417, 0.2724], ["Si", 0.4679, 0.1107, 0.2884], ["O", 0.9899, 0.7668, 0.5321], ["O", 0.5713, 0.0433, 0.3545], ["Si", 0.7046, 0.4675, 0.6812], ["O", 0.6972, 0.3334, 0.7263]]}, "structure_after_r2scan": {"lattice_angstrom": [[11.646, 0.12, 0.285], [0.12, 11.996, 0.231], [0.285, 0.231, 11.657]], "sites_fractional": [["Hf", 0.6232, 0.3675, 0.8893], ["O", 0.6475, 0.253, 0.0307], ["O", 0.6945, 0.2503, 0.264], ["Si", 0.1758, 0.529, 0.136], ["O", 0.6335, 0.9954, 0.0106], ["Si", 0.026, 0.8409, 0.4221], ["O", 0.7104, 0.1023, 0.7651], ["O", 0.2257, 0.5911, 0.8417], ["O", 0.9977, 0.9732, 0.4324], ["O", 0.03, 0.8433, 0.951], ["O", 0.4051, 0.6379, 0.0733], ["O", 0.684, 0.8464, 0.4214], ["O", 0.8263, 0.9139, 0.7806], ["Si", 0.2392, 0.9007, 0.6364], ["O", 0.343, 0.0295, 0.2776], ["Si", 0.4019, 0.8327, 0.8461], ["O", 0.0419, 0.1421, 0.1013], ["Si", 0.4894, 0.4529, 0.5373], ["O", 0.1965, 0.2496, 0.9366], ["O", 0.6887, 0.2182, 0.4989], ["Si", 0.5942, 0.9077, 0.3384], ["O", 0.8523, 0.5284, 0.0706], ["O", 0.9455, 0.7977, 0.3239], ["Si", 0.7625, 0.4975, 0.4704], ["O", 0.3232, 0.4029, 0.7906], ["Si", 0.4873, 0.5273, 0.0691], ["N", 0.6303, 0.4826, 0.5386], ["Hf", 0.5212, 0.1203, 0.9956], ["O", 0.4819, 0.8329, 0.3306], ["Si", 0.4151, 0.0176, 0.754], ["O", 0.4645, 0.716, 0.8139], ["N", 0.3017, 0.9516, 0.5052], ["O", 0.4791, 0.4732, 0.9411], ["Si", 0.2997, 0.731, 0.0755], ["Si", 0.1701, 0.2661, 0.4913], ["O", 0.0264, 0.5037, 0.4234], ["Hf", 0.001, 0.4576, 0.5942], ["Hf", 0.994, 0.0228, 0.003], ["O", 0.269, 0.2051, 0.5769], ["O", 0.4524, 0.4345, 0.1639], ["O", 0.1519, 0.138, 0.4378], ["O", 0.2447, 0.2813, 0.1964], ["Hf", 0.3651, 0.3591, 0.2946], ["N", 0.1637, 0.7917, 0.6901], ["O", 0.0698, 0.4488, 0.2043], ["Si", 0.8386, 0.0485, 0.7667], ["Hf", 0.9718, 0.1172, 0.4949], ["O", 0.8446, 0.9138, 0.0419], ["O", 0.4384, 0.4465, 0.415], ["O", 0.4221, 0.5381, 0.6254], ["Hf", 0.6269, 0.1977, 0.6574], ["Hf", 0.4206, 0.5595, 0.7898], ["O", 0.4765, 0.9544, 0.8649], ["Hf", 0.118, 0.2884, 0.1009], ["O", 0.7855, 0.0982, 0.1273], ["N", 0.2958, 0.8017, 0.9458], ["Hf", 0.1642, 0.4311, 0.8645], ["O", 0.8787, 0.1889, 0.3793], ["N", 0.5145, 0.2396, 0.841], ["O", 0.5124, 0.1345, 0.1617], ["O", 0.2972, 0.806, 0.1829], ["Si", 0.7402, 0.228, 0.1331], ["Si", 0.8764, 0.4102, 0.0097], ["O", 0.7889, 0.4035, 0.9086], ["O", 0.1755, 0.6559, 0.0786], ["O", 0.1593, 0.8153, 0.393], ["O", 0.98, 0.7143, 0.7841], ["O", 0.85, 0.3075, 0.1037], ["Si", 0.2466, 0.1198, 0.9302], ["Hf", 0.153, 0.7489, 0.865], ["N", 0.8285, 0.49, 0.6048], ["O", 0.1572, 0.0211, 0.6444], ["O", 0.7488, 0.6956, 0.1729], ["O", 0.6241, 0.551, 0.0694], ["O", 0.6077, 0.512, 0.7698], ["Si", 0.045, 0.723, 0.6517], ["O", 0.4829, 0.0977, 0.6618], ["Hf", 0.7871, 0.7538, 0.3199], ["Hf", 0.3828, 0.263, 0.7329], ["O", 0.7613, 0.6934, 0.9487], ["Hf", 0.8731, 0.8049, 0.8948], ["N", 0.2101, 0.369, 0.4049], ["Si", 0.2353, 0.0727, 0.5336], ["O", 0.0748, 0.5977, 0.6208], ["O", 0.2168, 0.4467, 0.0372], ["O", 0.6851, 0.9099, 0.2184], ["O", 0.0142, 0.3972, 0.9784], ["Si", 0.7449, 0.6177, 0.0662], ["O", 0.3515, 0.1, 0.0109], ["O", 0.0403, 0.2822, 0.5461], ["Si", 0.1264, 0.464, 0.3378], ["O", 0.8971, 0.0875, 0.6434], ["O", 0.1508, 0.0277, 0.9307], ["O", 0.0743, 0.4007, 0.7368], ["N", 0.3503, 0.9001, 0.7251], ["Si", 0.7603, 0.2621, 0.3833], ["O", 0.3133, 0.1119, 0.798], ["O", 0.7934, 0.3924, 0.3904], ["Hf", 0.3157, 0.8778, 0.3339], ["O", 0.912, 0.0871, 0.874], ["O", 0.4856, 0.3254, 0.6077], ["Si", 0.7312, 0.9769, 0.1006], ["O", 0.7836, 0.612, 0.4014], ["O", 0.4244, 0.2166, 0.3542], ["O", 0.2334, 0.5352, 0.2628], ["Si", 0.456, 0.1046, 0.2875], ["O", 0.98, 0.7866, 0.5485], ["O", 0.5545, 0.0352, 0.3595], ["Si", 0.6948, 0.4642, 0.6664], ["O", 0.6972, 0.3344, 0.7219]]}, "run_times": ["r²SCAN and HSE06 on the channel's crystal in our DFT code (8 atoms): 120 s on 16 vCPUs (Intel Xeon).", "melt, quench and vibrations of the glass with PET-MAD, 6 runs (110 atoms): 2,284 to 2,902 s each on 4 vCPUs (AMD EPYC).", "r²SCAN relaxation of the glass in our DFT code, 6 runs (110 atoms): 137 to 365 s each on 16 vCPUs (AMD EPYC, Intel Xeon).", "levels of the glass in our DFT code, once with HSE06 and twice with dielectric-dependent PBE0, 6 runs (110 atoms): 372 to 637 s each on 16 vCPUs (AMD EPYC, Intel Xeon).", "melt and quench of the insulator on the channel with PET-MAD, 10 runs (228 atoms): 1,138 to 1,678 s each on 16 vCPUs (AMD EPYC).", "r²SCAN relaxation of the stack in our DFT code, 10 runs (228 atoms): 170 to 402 s each on 16 vCPUs (AMD EPYC, Intel Xeon)."]}